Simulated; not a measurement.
{"formula": "BaBiO(BO3)", "space_group": "Pnma", "property": "infrared spectrum", "method": {"name": "r²SCAN, from the harmonic vibrations at Γ and the Born charges", "program": "dft", "known_error": "In our tests of r²SCAN on 200 measured infrared and Raman lines of 41 crystals, half of the frequencies were within 1.6% and nine in ten within 7%, soft ones worst, but no intensity was compared with a measurement."}, "notes": ["By symmetry, the optical modes are 13Ag + 8B1g + 13B2g + 8B3g, seen in Raman spectra alone; 12B1u + 7B2u + 12B3u, seen in infrared spectra alone; and 8Au, seen in neither.", "The lines are at their harmonic, transverse frequencies. Stability away from Γ wasn't calculated. Intensities are areas, averaged over directions and for a mole of the formula as it's written. A relative one has the largest as 100, and is null where symmetry forbids the line. Brackets give the direction of the field that is absorbed. Only the main shares of the kinetic energy are given. A line with no motion named may still stretch bonds.", "The values leave out spin–orbit coupling.", "The remaining notes are on the crystal's structure and ground state.", "With spin–orbit coupling a gap in r²SCAN is usually too narrow, so it needn't be nearer the real one than the gap without."], "values": {"infrared_active_lines": 31, "strongest_line_cm-1": 1300, "its_intensity_km_per_mol": 1681, "total_intensity_km_per_mol": 4970, "highest_polar_longitudinal_frequency_cm-1": 1372, "lines": [{"frequency_cm-1": 46, "symmetry": "B2g", "relative_intensity": null, "raman_active": true, "kinetic_energy": "Bi 72%, Ba 18%"}, {"frequency_cm-1": 49, "symmetry": "Au", "relative_intensity": null, "raman_active": false, "kinetic_energy": "Bi 80%"}, {"frequency_cm-1": 52, "symmetry": "B1g", "relative_intensity": null, "raman_active": true, "kinetic_energy": "Bi 77%, Ba 18%"}, {"frequency_cm-1": 53, "symmetry": "Ag", "relative_intensity": null, "raman_active": true, "kinetic_energy": "Bi 69%, Ba 15%"}, {"frequency_cm-1": 57, "symmetry": "B3g", "relative_intensity": null, "raman_active": true, "kinetic_energy": "Bi 81%"}, {"frequency_cm-1": 58, "symmetry": "B1u (∥ c)", "relative_intensity": 0, "raman_active": false, "kinetic_energy": "Bi 72%, O 15%"}, {"frequency_cm-1": 66, "symmetry": "Ag", "relative_intensity": null, "raman_active": true, "kinetic_energy": "Bi 63%, Ba 20%"}, {"frequency_cm-1": 67, "symmetry": "B3u (∥ a)", "relative_intensity": 0, "raman_active": false, "kinetic_energy": "Bi 79%"}, {"frequency_cm-1": 75, "symmetry": "Au", "relative_intensity": null, "raman_active": false, "kinetic_energy": "Ba 90%"}, {"frequency_cm-1": 84, "symmetry": "B3g", "relative_intensity": null, "raman_active": true, "kinetic_energy": "Ba 92%"}, {"frequency_cm-1": 84, "symmetry": "B1g", "relative_intensity": null, "raman_active": true, "kinetic_energy": "Ba 77%"}, {"frequency_cm-1": 84, "symmetry": "B2g", "relative_intensity": null, "raman_active": true, "kinetic_energy": "Bi 84%"}, {"frequency_cm-1": 87, "symmetry": "B2u (∥ b)", "relative_intensity": 0, "raman_active": false, "kinetic_energy": "Ba 59%, Bi 40%"}, {"frequency_cm-1": 93, "symmetry": "B3u (∥ a)", "relative_intensity": 0, "raman_active": false, "kinetic_energy": "Ba 87%"}, {"frequency_cm-1": 96, "symmetry": "Ag", "relative_intensity": null, "raman_active": true, "kinetic_energy": "Ba 82%"}, {"frequency_cm-1": 105, "symmetry": "B1u (∥ c)", "relative_intensity": 0, "raman_active": false, "kinetic_energy": "Ba 46%, O 30%, Bi 20%"}, {"frequency_cm-1": 119, "symmetry": "B2g", "relative_intensity": null, "raman_active": true, "kinetic_energy": "Ba 83%"}, {"frequency_cm-1": 120, "symmetry": "B3u (∥ a)", "relative_intensity": 4, "raman_active": false, "kinetic_energy": "Ba 64%, Bi 27%"}, {"frequency_cm-1": 127, "symmetry": "Ag", "relative_intensity": null, "raman_active": true, "kinetic_energy": "Ba 73%"}, {"frequency_cm-1": 129, "symmetry": "B1u (∥ c)", "relative_intensity": 0, "raman_active": false, "kinetic_energy": "Ba 73%"}, {"frequency_cm-1": 132, "symmetry": "B2u (∥ b)", "relative_intensity": 50, "raman_active": false, "kinetic_energy": "O 79%", "motion": "shifts BO₃ groups"}, {"frequency_cm-1": 134, "symmetry": "B3g", "relative_intensity": null, "raman_active": true, "kinetic_energy": "O 85%", "motion": "shifts BO₃ groups"}, {"frequency_cm-1": 141, "symmetry": "Au", "relative_intensity": null, "raman_active": false, "kinetic_energy": "O 85%", "motion": "shifts BO₃ groups"}, {"frequency_cm-1": 144, "symmetry": "B2g", "relative_intensity": null, "raman_active": true, "kinetic_energy": "Ba 88%"}, {"frequency_cm-1": 145, "symmetry": "B1g", "relative_intensity": null, "raman_active": true, "kinetic_energy": "O 84%", "motion": "shifts BO₃ groups"}, {"frequency_cm-1": 151, "symmetry": "Ag", "relative_intensity": null, "raman_active": true, "kinetic_energy": "O 76%"}, {"frequency_cm-1": 173, "symmetry": "B1u (∥ c)", "relative_intensity": 3, "raman_active": false, "kinetic_energy": "O 45%, Ba 33%, Bi 17%"}, {"frequency_cm-1": 178, "symmetry": "B3u (∥ a)", "relative_intensity": 4, "raman_active": false, "kinetic_energy": "O 66%, Bi 18%", "motion": "shifts BO₃ groups"}, {"frequency_cm-1": 179, "symmetry": "B2g", "relative_intensity": null, "raman_active": true, "kinetic_energy": "O 85%", "motion": "turns BO₃ groups"}, {"frequency_cm-1": 182, "symmetry": "B2u (∥ b)", "relative_intensity": 3, "raman_active": false, "kinetic_energy": "O 99%", "motion": "turns BO₃ groups"}, {"frequency_cm-1": 185, "symmetry": "B3g", "relative_intensity": null, "raman_active": true, "kinetic_energy": "O 100%", "motion": "turns BO₃ groups"}, {"frequency_cm-1": 189, "symmetry": "Au", "relative_intensity": null, "raman_active": false, "kinetic_energy": "O 99%", "motion": "turns BO₃ groups"}, {"frequency_cm-1": 191, "symmetry": "B1g", "relative_intensity": null, "raman_active": true, "kinetic_energy": "O 99%", "motion": "turns BO₃ groups"}, {"frequency_cm-1": 201, "symmetry": "Ag", "relative_intensity": null, "raman_active": true, "kinetic_energy": "O 83%"}, {"frequency_cm-1": 203, "symmetry": "B3u (∥ a)", "relative_intensity": 2, "raman_active": false, "kinetic_energy": "O 94%", "motion": "turns BO₃ groups"}, {"frequency_cm-1": 207, "symmetry": "B1u (∥ c)", "relative_intensity": 3, "raman_active": false, "kinetic_energy": "O 84%"}, {"frequency_cm-1": 219, "symmetry": "B2g", "relative_intensity": null, "raman_active": true, "kinetic_energy": "O 84%", "motion": "shifts BO₃ groups"}, {"frequency_cm-1": 227, "symmetry": "Ag", "relative_intensity": null, "raman_active": true, "kinetic_energy": "O 65%, B 18%, Bi 17%", "motion": "shifts BO₃ groups"}, {"frequency_cm-1": 231, "symmetry": "B1u (∥ c)", "relative_intensity": 18, "raman_active": false, "kinetic_energy": "O 65%, Bi 18%", "motion": "shifts BO₃ groups"}, {"frequency_cm-1": 250, "symmetry": "Au", "relative_intensity": null, "raman_active": false, "kinetic_energy": "O 98%"}, {"frequency_cm-1": 255, "symmetry": "B3u (∥ a)", "relative_intensity": 2, "raman_active": false, "kinetic_energy": "O 81%", "motion": "shifts BO₃ groups"}, {"frequency_cm-1": 255, "symmetry": "B2u (∥ b)", "relative_intensity": 8, "raman_active": false, "kinetic_energy": "O 98%"}, {"frequency_cm-1": 266, "symmetry": "B2g", "relative_intensity": null, "raman_active": true, "kinetic_energy": "O 68%, B 22%", "motion": "shifts BO₃ groups"}, {"frequency_cm-1": 281, "symmetry": "B3g", "relative_intensity": null, "raman_active": true, "kinetic_energy": "O 99%"}, {"frequency_cm-1": 281, "symmetry": "B1g", "relative_intensity": null, "raman_active": true, "kinetic_energy": "O 99%"}, {"frequency_cm-1": 292, "symmetry": "Ag", "relative_intensity": null, "raman_active": true, "kinetic_energy": "O 96%"}, {"frequency_cm-1": 299, "symmetry": "B2g", "relative_intensity": null, "raman_active": true, "kinetic_energy": "O 93%"}, {"frequency_cm-1": 324, "symmetry": "B2u (∥ b)", "relative_intensity": 6, "raman_active": false, "kinetic_energy": "O 96%", "motion": "turns BO₃ groups"}, {"frequency_cm-1": 325, "symmetry": "B3g", "relative_intensity": null, "raman_active": true, "kinetic_energy": "O 95%", "motion": "turns BO₃ groups"}, {"frequency_cm-1": 325, "symmetry": "B1u (∥ c)", "relative_intensity": 4, "raman_active": false, "kinetic_energy": "O 97%"}, {"frequency_cm-1": 330, "symmetry": "B3u (∥ a)", "relative_intensity": 0, "raman_active": false, "kinetic_energy": "O 80%"}, {"frequency_cm-1": 331, "symmetry": "Au", "relative_intensity": null, "raman_active": false, "kinetic_energy": "O 94%", "motion": "turns BO₃ groups"}, {"frequency_cm-1": 332, "symmetry": "B1g", "relative_intensity": null, "raman_active": true, "kinetic_energy": "O 94%", "motion": "turns BO₃ groups"}, {"frequency_cm-1": 589, "symmetry": "B3g", "relative_intensity": null, "raman_active": true, "kinetic_energy": "O 90%", "motion": "bends BO₃ groups"}, {"frequency_cm-1": 589, "symmetry": "Ag", "relative_intensity": null, "raman_active": true, "kinetic_energy": "O 93%", "motion": "bends BO₃ groups"}, {"frequency_cm-1": 589, "symmetry": "B2u (∥ b)", "relative_intensity": 10, "raman_active": false, "kinetic_energy": "O 90%", "motion": "bends BO₃ groups"}, {"frequency_cm-1": 590, "symmetry": "B1g", "relative_intensity": null, "raman_active": true, "kinetic_energy": "O 90%", "motion": "bends BO₃ groups"}, {"frequency_cm-1": 590, "symmetry": "Au", "relative_intensity": null, "raman_active": false, "kinetic_energy": "O 90%", "motion": "bends BO₃ groups"}, {"frequency_cm-1": 594, "symmetry": "B1u (∥ c)", "relative_intensity": 5, "raman_active": false, "kinetic_energy": "O 94%", "motion": "bends BO₃ groups"}, {"frequency_cm-1": 596, "symmetry": "B3u (∥ a)", "relative_intensity": 23, "raman_active": false, "kinetic_energy": "O 93%", "motion": "stretches Bi–O"}, {"frequency_cm-1": 602, "symmetry": "B2g", "relative_intensity": null, "raman_active": true, "kinetic_energy": "O 91%", "motion": "bends BO₃ groups"}, {"frequency_cm-1": 620, "symmetry": "B1u (∥ c)", "relative_intensity": 0, "raman_active": false, "kinetic_energy": "O 92%", "motion": "stretches Bi–O"}, {"frequency_cm-1": 623, "symmetry": "Ag", "relative_intensity": null, "raman_active": true, "kinetic_energy": "O 92%", "motion": "stretches Bi–O"}, {"frequency_cm-1": 627, "symmetry": "B3u (∥ a)", "relative_intensity": 5, "raman_active": false, "kinetic_energy": "O 94%", "motion": "bends BO₃ groups"}, {"frequency_cm-1": 636, "symmetry": "B2g", "relative_intensity": null, "raman_active": true, "kinetic_energy": "O 90%", "motion": "stretches Bi–O"}, {"frequency_cm-1": 715, "symmetry": "B3u (∥ a)", "relative_intensity": 7, "raman_active": false, "kinetic_energy": "B 78%, O 22%", "motion": "bends BO₃ groups"}, {"frequency_cm-1": 716, "symmetry": "B1u (∥ c)", "relative_intensity": 0, "raman_active": false, "kinetic_energy": "B 77%, O 23%", "motion": "bends BO₃ groups"}, {"frequency_cm-1": 721, "symmetry": "Ag", "relative_intensity": null, "raman_active": true, "kinetic_energy": "B 76%, O 24%", "motion": "bends BO₃ groups"}, {"frequency_cm-1": 726, "symmetry": "B2g", "relative_intensity": null, "raman_active": true, "kinetic_energy": "B 71%, O 29%", "motion": "bends BO₃ groups"}, {"frequency_cm-1": 920, "symmetry": "B3u (∥ a)", "relative_intensity": 0, "raman_active": false, "kinetic_energy": "O 100%", "motion": "stretches B–O symmetrically"}, {"frequency_cm-1": 921, "symmetry": "B2g", "relative_intensity": null, "raman_active": true, "kinetic_energy": "O 99%", "motion": "stretches B–O symmetrically"}, {"frequency_cm-1": 923, "symmetry": "B1u (∥ c)", "relative_intensity": 0, "raman_active": false, "kinetic_energy": "O 99%", "motion": "stretches B–O symmetrically"}, {"frequency_cm-1": 925, "symmetry": "Ag", "relative_intensity": null, "raman_active": true, "kinetic_energy": "O 100%", "motion": "stretches B–O symmetrically"}, {"frequency_cm-1": 1224, "symmetry": "Ag", "relative_intensity": null, "raman_active": true, "kinetic_energy": "B 72%, O 27%", "motion": "stretches B–O antisymmetrically"}, {"frequency_cm-1": 1228, "symmetry": "B1u (∥ c)", "relative_intensity": 36, "raman_active": false, "kinetic_energy": "B 72%, O 28%", "motion": "stretches B–O antisymmetrically"}, {"frequency_cm-1": 1232, "symmetry": "B2g", "relative_intensity": null, "raman_active": true, "kinetic_energy": "B 71%, O 29%", "motion": "stretches B–O antisymmetrically"}, {"frequency_cm-1": 1260, "symmetry": "B3u (∥ a)", "relative_intensity": 0, "raman_active": false, "kinetic_energy": "B 70%, O 30%", "motion": "stretches B–O antisymmetrically"}, {"frequency_cm-1": 1297, "symmetry": "B1g", "relative_intensity": null, "raman_active": true, "kinetic_energy": "B 77%, O 23%", "motion": "stretches B–O antisymmetrically"}, {"frequency_cm-1": 1298, "symmetry": "Au", "relative_intensity": null, "raman_active": false, "kinetic_energy": "B 77%, O 23%", "motion": "stretches B–O antisymmetrically"}, {"frequency_cm-1": 1300, "symmetry": "B2u (∥ b)", "relative_intensity": 100, "raman_active": false, "kinetic_energy": "B 78%, O 22%", "motion": "stretches B–O antisymmetrically"}, {"frequency_cm-1": 1302, "symmetry": "B3g", "relative_intensity": null, "raman_active": true, "kinetic_energy": "B 77%, O 22%", "motion": "stretches B–O antisymmetrically"}]}, "structure": {"cell": {"a": 8.648, "b": 5.15, "c": 9.715}, "sites": [["Ba", "4c", 0.0069, 0.25, 0.184], ["Bi", "4c", 0.1936, 0.25, 0.562], ["B", "4c", 0.2987, 0.25, 0.9429], ["O", "4c", 0.311, 0.25, 0.0853], ["O", "4c", 0.4241, 0.25, 0.5839], ["O", "8d", 0.2066, 0.5141, 0.3771]], "relaxed_in": "r²SCAN", "starting_structure": "a calculated one from the Materials Project"}, "ground_state": {"method": "r²SCAN", "program": "dft", "energy_above_hull_meV_per_atom": 0, "magnetic_order": "none"}, "notes_on_the_results": {"notes": ["The Born charges, as means over directions and each element's atoms, are 2.74 for Ba, 3.44 for Bi, 1.92 for B and −2.02 for O.", "The remaining notes are on the crystal's structure and ground state.", "Without spin–orbit coupling, a wide gap in r²SCAN of an oxide of Bi is typically within about 10% of the measured edge of absorption."]}, "run_times": {"this_property": ["r²SCAN DFPT Γ-point phonons, permittivity and Born charges with their ground state (28 atoms, 24 k-points, further k-points of its own for the field's response): 87 s on 16 vCPUs (AMD EPYC)."]}}